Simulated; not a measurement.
{"formula": "Na2MgGaF7", "space_group": "Imma", "property": "refractive index and optical absorption", "method": {"name": "r²SCAN by independent particles, moved to HSE06's gap, without excitons, local fields, phonons or spin–orbit coupling", "program": "dft", "known_error": "In our tests on 54 crystals with direct gaps over 1.2 eV, it missed the refractive index measured below the gap by 3% on average, while Abbe numbers were about a quarter too high, and absorption near the edge was often only half the measured."}, "notes": ["The onsets rest on HSE06's gap, which is too narrow in such halides, and leave out excitons, which lower a real edge and so take back part of that error. In our tests on five, that gap lay from 1.5 eV under the measured edge of absorption to 0.3 above it.", "The remaining notes are on the crystal's structure and ground state.", "The gap of a halide in r²SCAN is typically 25 to 35% too narrow, by our tests."], "structure": {"cell": {"a": 7.115, "b": 10.151, "c": 7.388}, "sites": [["Na", "4a", 0, 0, 0], ["Na", "4c", 0.25, 0.25, 0.25], ["Mg", "4d", 0.25, 0.25, 0.75], ["Ga", "4b", 0, 0, 0.5], ["F", "4e", 0, 0.25, 0.8503], ["F", "8h", 0, 0.0899, 0.272], ["F", "16j", 0.1952, 0.1153, 0.5663]], "relaxed_in": "r²SCAN", "starting_structure": "a calculated one from the Materials Project"}, "values": {"refractive_index_at_long_wavelengths": 1.37, "electronic_permittivity": 1.88, "refractive_index_at_589_nm": 1.38, "refractive_index_at_589_nm_by_polarisation": {"along a": 1.38, "along b": 1.38, "along c": 1.37}, "birefringence_at_long_wavelengths": 0.005, "birefringence_at_589_nm": 0.005, "abbe_number": 110, "onset_of_direct_absorption_at_1_per_μm_eV": 8.6, "onset_above_band_gap_eV": 0.26, "onset_of_direct_absorption_at_10_per_μm_eV": 9.13, "direct_absorption_at_589_nm_per_μm": 0, "efficiency_of_an_ideal_solar_cell_0.5_μm_thick_by_direct_absorption_percent": 0.0}, "ground_state": {"method": "r²SCAN", "program": "dft", "energy_above_hull_meV_per_atom": 0, "magnetic_order": "none"}, "notes_on_the_results": {"notes": ["Every transition is moved up by 1.40 eV, which makes the least direct gap 8.49 eV, as in HSE06. The band gap in HSE06 is 8.33 eV, and without phonons nothing is absorbed between the two.", "The transition across r²SCAN's least direct gap, at Γ, is forbidden or nearly so: its Kane energy 2|p|²/m is under 0.01 eV. The first transition at that point whose mean Kane energy is 1 eV or more lies 0.06 eV higher.", "Some polarisation reaches 1 per μm at 8.55 eV, and at 8.75 eV all of them do, a spread of 0.19 eV. By axis, it is first reached at 8.75 eV along a, 8.55 eV along b and 8.66 eV along c.", "Up to 15 eV, the mean ε₂, smoothed by 0.1 eV, has peaks of 0.85 at 10.6 eV and 0.89 at 12.2 eV."]}, "run_times": {"this_property": ["HSE06 single point with band energies (22 atoms, 3×3×3 k-mesh, bands at 6 k-points): 39 s on 16 vCPUs (Intel Xeon).", "r²SCAN single point with independent-particle optics (22 atoms, 4×4×4 k-mesh, 159 bands, k·p interpolation between the k-points): 2.5 min on 4 vCPUs (Intel Xeon).", "r²SCAN single point with independent-particle optics (22 atoms, 4×4×4 k-mesh, 1 k-point for the optics, 46 empty bands): 45 s on 4 vCPUs (Intel Xeon).", "Together these used 23 vCPU-minutes."]}}